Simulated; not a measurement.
{"formula": "Rb2AgCl3", "space_group": "Pnma", "property": "phonon spectrum", "method": {"name": "harmonic phonons by finite displacements in r²SCAN+rVV10", "program": "The DFT code for the forces and phonopy 4.13 for the interpolation, with our own scripts for the force constants and sums", "known_error": "In our tests of r²SCAN on insulators without moments, the highest optical frequency at Γ, without any longitudinal shift, was typically 1.3% from the measured one (91 crystals) and the entropy at 298 K 1.2% (62), with nine in ten within about 6 and 4%, but one soft polar mode was 30% too low."}, "notes": ["The force constants are from frozen waves at 8 distinct wavevectors, on a superlattice that is at least 8 Å across.", "The LO–TO splitting is from Born charges and ε∞ found by perturbation theory with r²SCAN.", "The optical frequencies at Γ are without the shift of the longitudinal modes.", "On a superlattice under 10 Å across the displacements may be off by 5% or more, since it has few of the long waves on which they rest.", "The sums over the modes are given whether or not the crystal survives to each temperature, and leave out anharmonicity and thermal expansion.", "An instability between the calculated wavevectors could be missed, as could a weak one to a uniform strain.", "The Debye temperature is that of a Debye spectrum with the same mean frequency, and can lie far from the usual one, which rests on the sound waves.", "The dispersion's lines are in the reciprocal axes of the conventional cell, and run from Γ up to the wave that doubles the primitive cell. A point with * is interpolated, which is least sure for the lowest branches, and can make a real mode imaginary. At ζ = 0 the longitudinal modes have their shift for that direction. On a superlattice under 10 Å across, a low mode with * can be off by half or more, as one was in our test of HfVGe.", "Wavevectors q are in the reciprocal axes of the conventional cell.", "The remaining notes are on the crystal's structure and ground state.", "r²SCAN+rVV10 puts Cu's and Ag's filled d levels too high, so such a compound's gap is typically 1 to 2 eV too narrow, and can close."], "structure": {"cell": {"a": 9.065, "b": 4.446, "c": 17.639}, "sites": [["Rb", "4c", 0.0723, 0.25, 0.2122], ["Rb", "4c", 0.2434, 0.25, 0.9584], ["Ag", "4c", 0.1231, 0.25, 0.6328], ["Cl", "4c", 0.0057, 0.25, 0.4023], ["Cl", "4c", 0.1925, 0.25, 0.7752], ["Cl", "4c", 0.3831, 0.25, 0.5732]], "relaxed_in": "r²SCAN+rVV10", "starting_structure": "a measured one from the Crystallography Open Database"}, "values": {"has_imaginary_modes": false, "highest_frequency_cm-1": 221, "optical_frequencies_at_gamma_cm-1": [26, 27, 28, 32, 37, 40, 42, 43, 43, 44, 46, 50, 51, 52, 54, 56, 57, 59, 59, 63, 64, 72, 72, 75, 76, 79, 79, 82, 88, 89, 92, 94, 95, 96, 104, 104, 104, 108, 108, 115, 117, 120, 122, 127, 127, 130, 133, 133, 137, 142, 147, 147, 148, 149, 152, 152, 160, 176, 181, 188, 188, 188, 191, 191, 204, 206, 210, 212, 214], "highest_longitudinal_frequency_at_gamma_cm-1": 216, "frequencies_at_zone_boundary_cm-1": {"q = (0, 0, 1/2)": [15, 15, 15, 15, 28, 28, 37, 37, 37, 37, 43, 43, 44, 44, 50, 50, 53, 53, 58, 58, 58, 58, 63, 63, 72, 72, 78, 78, 79, 79, 85, 85, 91, 91, 94, 94, 101, 101, 105, 105, 108, 108, 116, 116, 121, 121, 127, 127, 133, 133, 138, 138, 148, 148, 148, 148, 150, 150, 162, 162, 178, 178, 188, 188, 191, 191, 200, 200, 211, 211, 214, 214], "q = (1/2, 0, 1/2)": [26, 26, 26, 26, 35, 35, 36, 36, 46, 46, 47, 47, 47, 47, 52, 52, 56, 56, 56, 56, 64, 64, 64, 64, 65, 65, 70, 70, 74, 74, 78, 78, 88, 88, 93, 93, 96, 96, 103, 103, 113, 113, 115, 115, 122, 122, 125, 125, 130, 130, 133, 133, 147, 147, 152, 152, 158, 158, 161, 161, 184, 184, 188, 188, 191, 191, 193, 193, 213, 213, 215, 215], "q = (1/2, 0, 0)": [26, 26, 27, 27, 36, 36, 36, 36, 42, 42, 47, 47, 47, 47, 52, 52, 55, 55, 59, 59, 63, 63, 64, 64, 64, 64, 70, 70, 76, 76, 79, 79, 86, 86, 92, 92, 97, 97, 103, 103, 113, 113, 115, 115, 122, 122, 125, 125, 129, 129, 135, 135, 147, 147, 152, 152, 156, 156, 162, 162, 186, 186, 188, 188, 191, 191, 191, 191, 212, 212, 215, 215], "q = (0, 1/2, 1/2)": [35, 35, 41, 41, 45, 45, 46, 46, 47, 47, 48, 48, 56, 56, 59, 59, 64, 64, 67, 67, 70, 70, 72, 72, 75, 75, 75, 75, 76, 76, 83, 83, 84, 84, 95, 95, 99, 99, 102, 102, 121, 121, 124, 124, 129, 129, 130, 130, 132, 132, 135, 135, 136, 136, 143, 143, 165, 165, 166, 166, 176, 176, 185, 185, 190, 190, 198, 198, 219, 219, 220, 220], "q = (0, 1/2, 0)": [36, 36, 41, 41, 42, 42, 46, 46, 46, 46, 51, 51, 56, 56, 59, 59, 63, 63, 69, 69, 70, 70, 71, 71, 73, 73, 76, 76, 78, 78, 83, 83, 84, 84, 94, 94, 100, 100, 102, 102, 121, 121, 124, 124, 129, 129, 130, 130, 132, 132, 135, 135, 136, 136, 143, 143, 165, 165, 165, 165, 176, 176, 185, 185, 190, 190, 198, 198, 219, 219, 220, 220], "q = (1/2, 1/2, 1/2)": [37, 37, 37, 37, 45, 45, 45, 45, 49, 49, 49, 49, 58, 58, 58, 58, 64, 64, 64, 64, 71, 71, 71, 71, 76, 76, 76, 76, 82, 82, 82, 82, 90, 90, 90, 90, 98, 98, 98, 98, 124, 124, 124, 124, 129, 129, 129, 129, 133, 133, 133, 133, 139, 139, 139, 139, 165, 165, 165, 165, 180, 180, 180, 180, 193, 193, 193, 193, 220, 220, 220, 220], "q = (1/2, 1/2, 0)": [38, 38, 38, 38, 44, 44, 44, 44, 49, 49, 49, 49, 58, 58, 58, 58, 66, 66, 66, 66, 71, 71, 71, 71, 74, 74, 74, 74, 83, 83, 83, 83, 90, 90, 90, 90, 98, 98, 98, 98, 124, 124, 124, 124, 129, 129, 129, 129, 133, 133, 133, 133, 139, 139, 139, 139, 165, 165, 165, 165, 180, 180, 180, 180, 193, 193, 193, 193, 220, 220, 220, 220]}, "dispersion_cm-1": {"(ζ, 0, 0)": {"ζ = 0": [0, 0, 0, 26, 27, 28, 32, 37, 40, 42, 43, 43, 43, 46, 50, 51, 52, 54, 56, 57, 59, 59, 63, 64, 72, 72, 75, 76, 79, 79, 82, 88, 89, 92, 94, 95, 96, 104, 104, 108, 108, 108, 115, 117, 120, 122, 127, 127, 130, 133, 137, 142, 146, 147, 147, 149, 152, 152, 157, 166, 181, 187, 188, 188, 188, 191, 191, 204, 206, 212, 214, 216], "ζ = 1/4*": [14, 16, 25, 27, 31, 32, 35, 37, 39, 41, 44, 45, 47, 48, 48, 50, 54, 54, 58, 59, 60, 60, 61, 66, 66, 73, 74, 74, 76, 77, 81, 85, 86, 90, 92, 93, 95, 102, 104, 105, 110, 111, 114, 117, 120, 123, 125, 127, 131, 131, 133, 139, 147, 147, 150, 152, 153, 156, 157, 165, 183, 187, 188, 188, 188, 191, 191, 198, 210, 213, 215, 216], "ζ = 1/2": [26, 26, 27, 27, 36, 36, 36, 36, 42, 42, 47, 47, 47, 47, 52, 52, 55, 55, 59, 59, 63, 63, 64, 64, 64, 64, 70, 70, 76, 76, 79, 79, 86, 86, 92, 92, 97, 97, 103, 103, 113, 113, 115, 115, 122, 122, 125, 125, 129, 129, 135, 135, 147, 147, 152, 152, 156, 156, 162, 162, 186, 186, 188, 188, 191, 191, 191, 191, 212, 212, 215, 215]}, "(0, ζ, 0)": {"ζ = 0": [0, 0, 0, 26, 27, 28, 32, 37, 40, 42, 43, 43, 43, 47, 50, 51, 52, 54, 56, 57, 59, 59, 63, 64, 72, 72, 75, 76, 79, 79, 82, 88, 89, 92, 94, 95, 96, 104, 104, 104, 108, 108, 115, 117, 120, 122, 127, 130, 133, 133, 137, 142, 147, 147, 148, 149, 152, 152, 153, 160, 176, 181, 188, 188, 191, 191, 204, 206, 210, 212, 212, 214], "ζ = 1/4*": [28, 31, 33, 34, 37, 41, 44, 45, 47, 48, 49, 49, 52, 54, 55, 58, 60, 61, 63, 64, 65, 67, 70, 71, 71, 74, 74, 74, 77, 77, 81, 82, 83, 85, 87, 87, 95, 96, 100, 102, 122, 122, 124, 125, 126, 126, 128, 128, 129, 132, 135, 138, 144, 144, 146, 146, 156, 156, 156, 159, 175, 179, 185, 190, 192, 197, 198, 205, 211, 211, 217, 218], "ζ = 1/2": [36, 36, 41, 41, 42, 42, 46, 46, 46, 46, 51, 51, 56, 56, 59, 59, 63, 63, 69, 69, 70, 70, 71, 71, 73, 73, 76, 76, 78, 78, 83, 83, 84, 84, 94, 94, 100, 100, 102, 102, 121, 121, 124, 124, 129, 129, 130, 130, 132, 132, 135, 135, 136, 136, 143, 143, 165, 165, 165, 165, 176, 176, 185, 185, 190, 190, 198, 198, 219, 219, 220, 220]}, "(0, 0, ζ)": {"ζ = 0": [0, 0, 0, 26, 27, 28, 32, 37, 40, 42, 43, 43, 43, 46, 50, 51, 52, 54, 56, 57, 59, 59, 63, 64, 72, 72, 75, 76, 79, 79, 82, 88, 89, 94, 95, 96, 99, 104, 104, 104, 108, 108, 115, 117, 120, 122, 127, 127, 133, 133, 137, 142, 144, 147, 148, 149, 149, 152, 160, 163, 176, 181, 188, 188, 191, 191, 197, 204, 210, 212, 214, 214], "ζ = 1/4*": [8, 8, 14, 21, 22, 32, 35, 37, 38, 40, 41, 43, 44, 45, 50, 50, 52, 54, 57, 57, 58, 59, 63, 64, 72, 72, 76, 79, 79, 79, 80, 89, 89, 92, 94, 95, 100, 103, 105, 105, 108, 108, 115, 117, 120, 122, 127, 127, 133, 133, 138, 140, 145, 148, 148, 149, 149, 151, 160, 163, 176, 180, 188, 188, 191, 191, 198, 203, 210, 212, 214, 214], "ζ = 1/2": [15, 15, 15, 15, 28, 28, 37, 37, 37, 37, 43, 43, 44, 44, 50, 50, 53, 53, 58, 58, 58, 58, 63, 63, 72, 72, 78, 78, 79, 79, 85, 85, 91, 91, 94, 94, 101, 101, 105, 105, 108, 108, 116, 116, 121, 121, 127, 127, 133, 133, 138, 138, 148, 148, 148, 148, 150, 150, 162, 162, 178, 178, 188, 188, 191, 191, 200, 200, 211, 211, 214, 214]}}, "density_of_states": {"bin_width_cm-1": 20, "percent_of_modes": [0, 7, 17, 17, 12, 4, 15, 8, 4, 9, 5, 1]}, "mean_frequency_cm-1": 107, "mean_frequency_by_element_cm-1": {"Rb": 77, "Ag": 69, "Cl": 139}, "debye_temperature_of_the_mean_frequency_K": 205, "widest_gap_cm-1": 9, "branch_groups": [{"branches": 60, "range_cm-1": [0, 166], "kinetic_energy_percent": {"Cl": 42, "Rb": 40, "Ag": 18}}, {"branches": 12, "range_cm-1": [175, 221], "kinetic_energy_percent": {"Cl": 90}}], "zero_point_energy_meV_per_atom": 19.8, "vibrational_free_energy_meV_per_atom": {"50 K": 18, "100 K": 10, "200 K": -20, "298 K": -61, "600 K": -234, "1000 K": -522}, "vibrational_entropy_J_per_K_mol_atoms": {"50 K": 9.0, "100 K": 20.7, "200 K": 36.0, "298 K": 45.5, "600 K": 62.7, "1000 K": 75.4}, "isochoric_heat_capacity_J_per_K_mol_atoms": {"50 K": 13.1, "100 K": 20.1, "200 K": 23.5, "298 K": 24.3, "600 K": 24.8, "1000 K": 24.9}, "isochoric_specific_heat_at_298_K_J_per_g_K": 0.378, "mean_on_site_force_constant_N_per_m": {"Rb": 34, "Ag": 45, "Cl": 46}, "rms_displacement_along_one_axis_at_298_K_Å": {"Rb": 0.156, "Ag": 0.179, "Cl": 0.16}, "rms_displacement_along_one_axis_at_0_K_Å": {"Rb": 0.055, "Ag": 0.056, "Cl": 0.066}, "rms_displacement_by_axis_at_298_K_Å": {"Rb": {"a": 0.158, "b": 0.152, "c": 0.159}, "Ag": {"a": 0.174, "b": 0.178, "c": 0.184}, "Cl": {"a": 0.161, "b": 0.157, "c": 0.162}}}, "ground_state": {"method": "r²SCAN+rVV10", "program": "dft", "energy_above_hull_meV_per_atom": 0, "magnetic_order": "none"}, "notes_on_the_results": {"notes": ["The zone's boundary is listed only where a wave doubles the cell. The softest mode there has 44% of its kinetic energy on Rb, 29% on Ag and 27% on Cl, and moves the atoms mostly along a."]}, "run_times": {"this_property": ["r²SCAN+rVV10 single point, 98 runs: from 18 s (24 atoms, 48 k-points) to 79 s (48 atoms, 24 k-points) on 16 vCPUs, summing to 67 min.", "r²SCAN DFPT permittivity and Born charges with their ground state (24 atoms, 12 k-points, further k-points of its own for the field's response): 36 s on 16 vCPUs (AMD EPYC).", "phonopy, phonon spectrum and thermal properties from given force constants (24 atoms): 3 s on 4 vCPUs (AMD EPYC).", "phonopy, phonon density of states from given force constants (24 atoms): 2 s on 4 vCPUs (AMD EPYC).", "phonopy, phonon dispersion from given force constants (24 atoms): 2 s on 4 vCPUs (AMD EPYC).", "Together these used 18 vCPU-hours."]}}